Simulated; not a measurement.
{"formula": "Ag2MgGeS4", "space_group": "I-4", "property": "relaxed structure and formation energy", "method": {"name": "r²SCAN", "program": "dft", "known_error": "On compounds other than oxides and halides in our tests, it missed measured formation enthalpies by 0.06 eV per atom and volumes by 1.6% on average. Its competing phases and elements may have used one too. Put on one zero, their energies agreed within 0.13 meV per atom in nine of ten, but about one magnetic run in fifty ended in another state."}, "notes": ["A learned potential took the relaxation's first steps, and DFT finished it. No distortion of lower symmetry was looked for, except any that an order of spins or orbitals brings, so the crystal may be unstable against one.", "The hull is built from a list of measured and predicted phases of these elements, in the same method. Most of those were relaxed by a learned potential and then loosely by DFT, which in a few left the potential's cell as it was.", "In our tests the cohesive energies of 22 transition metals missed by 0.4 eV per atom on average, and a compound carries its elements' errors in proportion.", "A label such as Ag1 counts that element's sites, in the structure's order.", "The formation energy is relative to fcc Ag, hcp Mg, diamond Ge and orthorhombic S₈.", "Our list of phases has no other structure of this formula, so none was compared.", "r²SCAN puts Cu's and Ag's filled d levels too high, so such a compound's gap is typically 0.6 to 1.1 eV too narrow, and can close."], "values": {"formation_energy_eV_per_atom": -0.653, "energy_above_hull_meV_per_atom": 3, "cohesive_energy_eV_per_atom": 3.55, "band_gap_eV": 1.74, "gap_is_direct": true, "least_direct_gap_eV": 1.74, "density_g_per_cm3": 4.09, "volume_Å3_per_atom": 22.37, "magnetic_order": "none", "dimensions_of_bonding": 3, "is_polar": false, "nearest_neighbours_Å": {"Ge–S": 2.23, "Mg–S": 2.44, "Ag–S": 2.54}, "neighbours": {"Ag1": "4 S at 2.54 Å [AgS₄ tetrahedron]", "Ag2": "4 S at 2.59 Å [AgS₄ tetrahedron, angles 104 to 121°]", "Mg": "4 S at 2.44 Å [MgS₄ tetrahedron]", "Ge": "4 S at 2.23 Å [GeS₄ tetrahedron]", "S": "1 Ge at 2.23 Å, 1 Mg at 2.44 Å and 2 Ag at 2.54 and 2.59 Å"}, "shortest_distances_of_other_pairs_Å": {"Ag–Ag": 3.95, "Ag–Mg": 3.95, "Ag–Ge": 3.95, "Mg–Ge": 3.95}, "lowest_mixture_of_other_formulas": [{"formula": "Mg2GeS4", "space_group": "Pnma", "share_of_atoms": 0.438, "formation_energy_eV_per_atom": -1.168, "structure_is_from": "the Materials Project"}, {"formula": "Ag10Ge3S11", "space_group": "P-1", "share_of_atoms": 0.429, "formation_energy_eV_per_atom": -0.268, "structure_is_by_analogy": true}, {"formula": "Ag8GeS6", "space_group": "Pna2_1", "share_of_atoms": 0.134, "formation_energy_eV_per_atom": -0.225, "structure_is_from": "the Materials Project"}], "energy_above_that_mixture_meV_per_atom": 3}, "structure": {"cell": {"a": 5.754, "c": 10.812}, "sites": [["Ag", "2a", 0, 0, 0], ["Ag", "2c", 0, 0.5, 0.25], ["Mg", "2b", 0, 0, 0.5], ["Ge", "2d", 0, 0.5, 0.75], ["S", "8g", 0.217, 0.2689, 0.6314]], "relaxed_in": "r²SCAN", "before_relaxation": {"source": "a calculated one, made by putting other elements into a structure from the Materials Project or the Crystallography Open Database and relaxing it with the learned potential PET-OMat", "space_group": "I-4", "cell": {"a": 5.785, "c": 10.949}, "sites": [["Ag", "2a", 0, 0, 0], ["Ag", "2c", 0, 0.5, 0.25], ["Mg", "2b", 0, 0, 0.5], ["Ge", "2d", 0, 0.5, 0.75], ["S", "8g", 0.2194, 0.2684, 0.6313]]}}, "notes_on_the_results": {"notes": ["Through its 4 S, each Ag shares corners with 4 Ag (Ag–S–Ag 101°), 4 Mg and 4 Ge. Through its 4 S, Mg shares corners with 8 Ag and 4 Ge. Through its 4 S, Ge shares corners with 8 Ag and 4 Mg.", "No moments survive from a start with parallel spins.", "The band gap is direct, at Γ."]}, "run_times": {"relaxation_and_ground_state": ["r²SCAN single point, 2 runs (8 atoms): 7 s (4×4×4 k-mesh, spin-polarised) and 8 s (245 k-points) on 4 vCPUs (AMD EPYC).", "r²SCAN relaxation (8 atoms, 4×4×4 k-mesh, 5 steps): 8 s on 4 vCPUs (AMD EPYC).", "r²SCAN single point with band energies, 2 runs (8 atoms, 4×4×4 k-mesh): 9 s (bands at 13 k-points) and 18 s (bands at 62 k-points) on 4 vCPUs (AMD EPYC).", "Together these used 3.3 vCPU-minutes."]}}